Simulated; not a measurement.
{"formula": "La2PdGa12", "space_group": "P4/nbm", "property": "phonon spectrum", "method": {"name": "harmonic phonons by finite displacements in r²SCAN", "program": "Our DFT code for the forces and phonopy 4.13 for the interpolation, with our own scripts for the force constants and sums", "known_error": "In our tests of r²SCAN, 11 of 136 crystals with a measured structure had an imaginary mode, and in 7 crystals whose lowest mode was at 20i to 73i cm⁻¹, VASP's lay within 9 cm⁻¹ of it."}, "notes": ["The force constants are from frozen waves at 6 distinct wavevectors, on a superlattice that is at least 12 Å across. The softest waves were calculated again with more k-points.", "The electrons are smeared by 0.15 eV, which weakens any anomaly that comes from the Fermi surface.", "The zone's boundary is listed only where a wave doubles the cell.", "In a metal an imaginary mode can depend on the functional: in our test on a compound without moments, one of about 70i cm⁻¹ in r²SCAN was a real 75 in PBEsol.", "The k-points can move a metal's low modes far: in our tests a denser mesh raised one by half in one metal, and made a large imaginary one real in another.", "The dispersion's lines are in the reciprocal axes of the conventional cell, and run from Γ up to the wave that doubles the primitive cell. A point with * is interpolated, which is least sure for the lowest branches, and can make a real mode imaginary. A mode with * that lies below the lowest calculated one may be the interpolation's own error.", "A negative frequency is an imaginary one."], "caution": "Some of these results are doubtful; see the notes after them.", "structure": {"origin_choice": 2, "cell": {"a": 6.149, "c": 15.528}, "sites": [["La", "4h", 0.75, 0.25, 0.2455], ["Pd", "2c", 0.75, 0.25, 0], ["Ga", "4g", 0.25, 0.25, 0.1815], ["Ga", "4g", 0.25, 0.25, 0.3401], ["Ga", "8m", 0.0002, 0.9998, 0.087], ["Ga", "8m", 0.0575, 0.9425, 0.5733]], "relaxed_in": "r²SCAN", "starting_structure": "a measured one from the Crystallography Open Database"}, "values": {"has_imaginary_modes": true, "most_imaginary_frequency_cm-1": -32, "most_imaginary_at": "X", "highest_frequency_cm-1": 248, "optical_frequencies_at_gamma_cm-1": [-28, -28, -28, -26, 19, 19, 23, 33, 48, 48, 56, 56, 63, 63, 70, 71, 71, 76, 80, 86, 91, 91, 93, 97, 99, 99, 101, 101, 105, 105, 107, 109, 109, 109, 110, 112, 118, 118, 118, 122, 122, 122, 122, 125, 131, 132, 133, 146, 146, 148, 149, 151, 151, 157, 163, 163, 170, 170, 181, 182, 183, 183, 184, 184, 184, 188, 188, 188, 188, 188, 194, 194, 203, 206, 212, 216, 216, 219, 219, 226, 230, 233, 233, 238, 246, 247, 248], "frequencies_at_zone_boundary_cm-1": {"X": [-32, -32, -16, -16, 39, 39, 45, 45, 59, 59, 60, 60, 68, 68, 73, 73, 75, 75, 79, 79, 83, 83, 89, 89, 92, 92, 94, 94, 100, 100, 103, 103, 104, 104, 104, 104, 108, 108, 111, 111, 115, 115, 117, 117, 118, 118, 129, 129, 138, 138, 138, 138, 153, 153, 158, 158, 168, 168, 168, 168, 175, 175, 178, 178, 180, 180, 188, 188, 188, 188, 188, 188, 192, 192, 196, 196, 203, 203, 213, 213, 221, 221, 229, 229, 233, 233, 240, 240, 246, 246], "R": [-31, -31, -15, -15, 39, 39, 44, 44, 58, 58, 59, 59, 68, 68, 73, 73, 75, 75, 79, 79, 81, 81, 89, 89, 94, 94, 97, 97, 100, 100, 103, 103, 103, 103, 108, 108, 109, 109, 110, 110, 114, 114, 115, 115, 118, 118, 129, 129, 131, 131, 150, 150, 153, 153, 157, 157, 158, 158, 174, 174, 176, 176, 178, 178, 179, 179, 187, 187, 188, 188, 189, 189, 192, 192, 197, 197, 203, 203, 213, 213, 221, 221, 229, 229, 232, 232, 243, 243, 244, 244], "Z": [-29, -28, -28, -24, 16, 17, 17, 27, 27, 33, 34, 34, 51, 53, 61, 61, 62, 62, 66, 70, 70, 79, 80, 90, 90, 96, 100, 100, 100, 100, 102, 105, 106, 106, 106, 108, 108, 109, 112, 118, 118, 120, 122, 122, 122, 122, 127, 133, 136, 143, 145, 145, 146, 148, 149, 151, 151, 162, 162, 170, 170, 178, 183, 183, 184, 184, 184, 184, 185, 188, 188, 188, 188, 194, 194, 206, 209, 212, 216, 216, 219, 219, 226, 226, 233, 233, 241, 246, 247, 247], "A": [-27, -27, 16, 16, 43, 43, 55, 55, 59, 59, 59, 59, 65, 65, 72, 72, 75, 75, 77, 77, 77, 77, 81, 81, 84, 84, 90, 90, 98, 98, 102, 102, 105, 105, 105, 105, 110, 110, 121, 121, 127, 127, 130, 130, 131, 131, 144, 144, 144, 144, 144, 144, 148, 148, 161, 161, 166, 166, 179, 179, 179, 179, 181, 181, 184, 184, 185, 185, 187, 187, 188, 188, 190, 190, 195, 195, 203, 203, 213, 213, 216, 216, 229, 229, 233, 233, 240, 240, 242, 242], "M": [-24, -24, 22, 22, 43, 43, 55, 55, 59, 59, 59, 59, 65, 65, 70, 70, 75, 75, 77, 77, 80, 80, 81, 81, 83, 83, 90, 90, 98, 98, 102, 102, 104, 104, 106, 106, 110, 110, 120, 120, 130, 130, 130, 130, 130, 130, 142, 142, 143, 143, 145, 145, 150, 150, 161, 161, 167, 167, 176, 176, 181, 181, 182, 182, 184, 184, 184, 184, 187, 187, 189, 189, 191, 191, 195, 195, 203, 203, 213, 213, 215, 215, 230, 230, 233, 233, 239, 239, 243, 243]}, "dispersion_cm-1": {"(ζ, 0, 0)": {"ζ = 0": [-28, -28, -28, -26, 0, 0, 0, 19, 19, 23, 33, 48, 48, 56, 56, 63, 63, 70, 71, 71, 76, 80, 86, 91, 91, 93, 97, 99, 99, 101, 101, 105, 105, 107, 109, 109, 109, 110, 112, 118, 118, 118, 122, 122, 122, 122, 125, 131, 132, 133, 146, 146, 147, 149, 151, 151, 157, 163, 163, 170, 170, 181, 182, 183, 183, 184, 184, 184, 188, 188, 188, 189, 189, 194, 194, 203, 206, 212, 216, 216, 219, 219, 226, 230, 233, 233, 238, 246, 247, 248], "ζ = 1/4*": [-35, -29, -29, 18, 19, 32, 33, 34, 40, 42, 52, 57, 57, 62, 67, 69, 69, 71, 75, 76, 83, 83, 88, 89, 89, 92, 94, 95, 98, 99, 100, 102, 106, 106, 106, 106, 110, 110, 110, 112, 115, 118, 119, 122, 123, 124, 127, 128, 132, 133, 145, 147, 150, 150, 152, 159, 163, 165, 166, 168, 171, 178, 178, 180, 182, 184, 185, 185, 186, 187, 187, 189, 192, 192, 194, 204, 205, 208, 214, 217, 218, 220, 227, 231, 232, 234, 239, 244, 246, 247], "ζ = 7/24*": [-35, -29, -28, 16, 24, 35, 36, 40, 44, 44, 53, 60, 64, 65, 68, 70, 71, 73, 74, 75, 84, 85, 86, 89, 91, 92, 92, 95, 97, 100, 100, 102, 104, 106, 106, 106, 109, 109, 111, 112, 113, 118, 119, 122, 123, 125, 126, 129, 132, 134, 144, 147, 150, 151, 153, 162, 162, 165, 168, 168, 170, 178, 178, 181, 182, 184, 184, 185, 186, 187, 187, 190, 192, 192, 194, 204, 204, 206, 213, 217, 219, 221, 227, 231, 231, 234, 239, 243, 246, 247], "ζ = 1/2": [-32, -32, -16, -16, 39, 39, 45, 45, 59, 59, 60, 60, 68, 68, 73, 73, 75, 75, 79, 79, 83, 83, 89, 89, 92, 92, 94, 94, 100, 100, 103, 103, 104, 104, 104, 104, 108, 108, 111, 111, 115, 115, 117, 117, 118, 118, 129, 129, 138, 138, 138, 138, 153, 153, 158, 158, 168, 168, 168, 168, 175, 175, 178, 178, 180, 180, 188, 188, 188, 188, 188, 188, 192, 192, 196, 196, 203, 203, 213, 213, 221, 221, 229, 229, 233, 233, 240, 240, 246, 246]}, "(ζ, ζ, 0)": {"ζ = 0": [-28, -28, -28, -26, 0, 0, 0, 19, 19, 23, 33, 48, 48, 56, 56, 63, 63, 70, 71, 71, 76, 80, 86, 91, 91, 93, 97, 99, 99, 101, 101, 105, 105, 107, 109, 109, 109, 110, 112, 118, 118, 118, 122, 122, 122, 122, 125, 131, 132, 133, 146, 146, 147, 149, 151, 151, 157, 163, 163, 170, 170, 181, 182, 183, 183, 184, 184, 184, 188, 188, 188, 189, 189, 194, 194, 203, 206, 212, 216, 216, 219, 219, 226, 230, 233, 233, 238, 246, 247, 248], "ζ = 1/6*": [-35, -32, -19, -11, 19, 26, 33, 34, 38, 44, 54, 56, 57, 59, 62, 64, 70, 73, 75, 75, 76, 87, 88, 91, 91, 92, 95, 96, 98, 98, 100, 101, 104, 106, 106, 107, 107, 109, 110, 113, 115, 117, 119, 122, 125, 126, 128, 132, 132, 134, 145, 146, 149, 150, 153, 157, 164, 165, 168, 170, 171, 173, 180, 182, 182, 183, 183, 186, 186, 187, 188, 189, 192, 193, 193, 203, 205, 208, 215, 217, 219, 219, 227, 231, 233, 233, 239, 244, 246, 247], "ζ = 1/4*": [-34, -30, -12, 18, 23, 37, 44, 44, 47, 52, 58, 59, 60, 66, 69, 69, 74, 74, 77, 80, 81, 84, 86, 89, 89, 91, 94, 96, 96, 99, 100, 102, 103, 104, 105, 106, 107, 108, 111, 112, 115, 117, 119, 125, 128, 129, 131, 135, 136, 138, 143, 145, 149, 153, 156, 164, 165, 165, 169, 172, 173, 177, 177, 180, 182, 183, 183, 184, 187, 187, 189, 190, 190, 193, 195, 203, 204, 204, 215, 217, 218, 218, 228, 231, 232, 233, 239, 242, 245, 246], "ζ = 1/2": [-24, -24, 22, 22, 43, 43, 55, 55, 59, 59, 59, 59, 65, 65, 70, 70, 75, 75, 77, 77, 80, 80, 81, 81, 83, 83, 90, 90, 98, 98, 102, 102, 104, 104, 106, 106, 110, 110, 120, 120, 130, 130, 130, 130, 130, 130, 142, 142, 143, 143, 145, 145, 150, 150, 161, 161, 167, 167, 176, 176, 181, 181, 182, 182, 184, 184, 184, 184, 187, 187, 189, 189, 191, 191, 195, 195, 203, 203, 213, 213, 215, 215, 230, 230, 233, 233, 239, 239, 243, 243]}, "(0, 0, ζ)": {"ζ = 0": [-28, -28, -28, -26, 0, 0, 0, 19, 19, 23, 33, 48, 48, 56, 56, 63, 63, 70, 71, 71, 76, 80, 86, 91, 91, 93, 97, 99, 99, 101, 101, 105, 105, 107, 109, 109, 109, 110, 112, 118, 118, 118, 122, 122, 122, 122, 125, 131, 132, 133, 146, 146, 147, 149, 151, 151, 157, 163, 163, 170, 170, 181, 182, 183, 183, 184, 184, 184, 188, 188, 188, 189, 189, 194, 194, 203, 206, 212, 216, 216, 219, 219, 226, 230, 233, 233, 238, 246, 247, 248], "ζ = 1/4*": [-28, -28, -28, -26, 14, 14, 17, 20, 20, 29, 33, 42, 42, 59, 59, 63, 63, 68, 71, 71, 74, 79, 80, 91, 91, 94, 99, 99, 100, 100, 101, 105, 105, 105, 108, 108, 108, 109, 112, 118, 118, 119, 122, 122, 122, 122, 128, 132, 133, 135, 146, 146, 148, 149, 151, 151, 154, 163, 163, 170, 170, 180, 182, 183, 183, 184, 184, 184, 187, 188, 188, 188, 188, 194, 194, 206, 206, 212, 216, 216, 219, 219, 226, 228, 233, 233, 240, 246, 247, 247], "ζ = 1/2": [-29, -28, -28, -24, 16, 17, 17, 27, 27, 33, 34, 34, 51, 53, 61, 61, 62, 62, 66, 70, 70, 79, 80, 90, 90, 96, 100, 100, 100, 100, 102, 105, 106, 106, 106, 108, 108, 109, 112, 118, 118, 120, 122, 122, 122, 122, 127, 133, 136, 143, 145, 145, 146, 148, 149, 151, 151, 162, 162, 170, 170, 178, 183, 183, 184, 184, 184, 184, 185, 188, 188, 188, 188, 194, 194, 206, 209, 212, 216, 216, 219, 219, 226, 226, 233, 233, 241, 246, 247, 247]}}, "density_of_states": {"bin_width_cm-1": 20, "percent_of_modes": [1, 2, 5, 11, 10, 14, 8, 7, 8, 14, 7, 6, 4], "percent_imaginary": 3.4}, "mean_frequency_cm-1": null, "zero_point_energy_meV_per_atom": null, "vibrational_entropy_J_per_K_mol_atoms": null, "isochoric_heat_capacity_J_per_K_mol_atoms": null}, "ground_state": {"method": "r²SCAN", "program": "our DFT code", "energy_above_hull_meV_per_atom": 7, "magnetic_order": "none"}, "notes_on_the_results": {"notes": ["There are imaginary modes at 6 of the 6 wavevectors that were calculated. The lowest calculated mode is 32i cm⁻¹ at X. It has 100% of its kinetic energy on Ga, and moves the atoms mostly perpendicular to c. Ga moves furthest. So the crystal, as calculated, would distort at 0 K, unless zero-point motion prevents it. Heat can make such a structure stable, which harmonic phonons can't show.", "The sums over the modes don't count as values, since they need every mode to be real. With every imaginary mode, which is 3.4% of all, taken as a real one of the same size, the sums over the zone give a mean frequency of 133 cm⁻¹, a zero-point energy of 24.8 meV per atom, and at 298 K an entropy of 40.3 and a heat capacity of 23.9 J/(K·mol of atoms)."]}, "run_times": {"this_property": ["Our DFT code, r²SCAN single point, 66 runs: from 34 s (30 atoms, 144 k-points) to 10 min (60 atoms, 72 k-points) on 16 vCPUs (Intel Xeon), summing to 5.3 h.", "Our DFT code, r²SCAN single point, 24 runs (60 atoms, 256 k-points): 7.8 to 18 min each on 32 vCPUs (Intel Xeon), summing to 4.4 h.", "phonopy, phonon spectrum and thermal properties from given force constants (30 atoms): 2 s on 4 vCPUs (AMD EPYC).", "phonopy, phonon density of states from given force constants (30 atoms): 2 s on 4 vCPUs (AMD EPYC).", "phonopy, phonon dispersion from given force constants (30 atoms): 1 s on 4 vCPUs (AMD EPYC).", "Together these used 227 vCPU-hours."]}}